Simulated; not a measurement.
{"formula": "LiCoPO4", "space_group": "C2/c", "property": "lattice thermal conductivity", "of": {"temperature_K": 300}, "method": {"name": "the phonons' Boltzmann equation with three-phonon, four-phonon and isotope scattering but none by spins, and wave-like tunnelling between branches, on forces from r²SCAN+U", "program": "The DFT code, phono3py 4.13 and FourPhonon 1.3, with our own scripts for the force constants", "known_error": "In our test of r²SCAN near 300 K on 44 crystals that are bonded in three dimensions, it lay typically 13% above single crystals' measured values and 50% above polycrystals', and one in ten was off by a factor of 2. None of those was a metal or a magnet, or held hydrogen."}, "notes": ["Those differ slightly, which adds to the error of any difference between the runs, and can by itself fail a check.", "The crystal is taken as perfectly ordered, and any mixing of its elements on one kind of site, as in a solid solution, would usually lower the conductivity, and greatly if their masses differ widely.", "The conductivity is a mean over directions, for the perfect lattice as it is at 0 K, whether or not that survives to this temperature.", "The force constants were fitted to the forces in 50 randomly displaced supercells, with Born charges found by perturbation theory with PBEsol+U, on the crystal as relaxed in that, with a U of 3.32 eV on Co.", "The forces are those of the antiferromagnetic state that was calculated, at 0 K. Heat that the spins carry is left out, and so is their scattering of phonons. That scattering would lower the lattice's part, above all where the spins are disordered. In our test at 300 K, MnF₂, MnO and MnTe, and NiO and Fe₂O₃ with a U, came out at 0.7 to 1.4 times their measured conductivities, but Cr₂O₃ at 3.4 times.", "The strongest bonds set the cubic forces' share, which says little of a loosely held atom.", "The carriers' medians are weighted by the heat that each mode carries, and that of the free path needn't be the product of the other two. These medians follow whichever modes still carry the heat, so more scattering can raise them.", "Branches are counted from the lowest at each wavevector.", "The phonons' mesh has 630 wavevectors, and a listed mode's share of the heat is that of all its equivalent wavevectors together. The modes nearest Γ also stand for the longer waves that the mesh misses, so their shares, and those of the lowest frequencies, depend on the mesh.", "Tunnelling between branches is in the conductivity, and is left out of the shares of the heat and of the medians.", "An element's sites are numbered in the order in which the structure lists them.", "The heat capacity and the diffusivity too are the vibrations' alone.", "Wavevectors q are in the reciprocal axes of the conventional cell.", "The remaining notes are on the crystal's structure and ground state.", "In our tests on oxides, the gap in r²SCAN with a U missed measured ones by 0.5 eV on average, and was about as often too wide as too narrow.", "r²SCAN+U can choose the wrong magnetic order, or give one to a crystal that really has none.", "With a U, an order of the d orbitals can distort a crystal far more than it really does."], "values": {"conductivity_W_per_m_K": 7.3, "conductivity_by_axis_W_per_m_K": {"a": 7.2, "b": 7.3, "c": 7.4}, "isotopically_pure_conductivity_W_per_m_K": 7.3, "conductivity_in_100_nm_grains_W_per_m_K": 5.4, "conductivity_by_axis_within_one_100_nm_grain_W_per_m_K": {"a": 5.7, "b": 4.9, "c": 5.5}, "frequency_below_which_heat_is_carried_in_100_nm_grains_cm-1": {"50%": 108, "90%": 240}, "percent_of_heat_by_the_lowest_three_branches_in_100_nm_grains": 70, "lattice_thermal_diffusivity_mm2_per_s": 2.6, "isochoric_heat_capacity_MJ_per_m3_K": 2.86, "heat_carriers": {"median_free_path_nm": 25, "median_speed_km_per_s": 3.7, "median_lifetime_ps": 6.0, "percent_of_heat_capacity_that_carries_half_the_heat": 1.2}, "frequency_below_which_heat_is_carried_cm-1": {"50%": 91, "90%": 206}, "percent_of_heat_by_frequency_cm-1": {"0 to 50": 19, "50 to 100": 38, "100 to 150": 24, "150 to 200": 8, "200 to 250": 4, "250 to 300": 2, "over 300": 5}, "percent_of_heat_by_branch": {"1": 24, "2": 31, "3": 23, "4": 4, "5": 3, "6": 1, "7 to 42": 14}, "modes_that_carry_the_most_heat": [{"branch": 3, "at": "q = (0, 1/5, 0)", "equivalent_wavevectors": 2, "frequency_cm-1": 63, "speed_km_per_s": 7.5, "lifetime_ps": 22, "percent_of_heat": 3.4}, {"branch": 3, "at": "q = (0, 1/5, 1/7)", "equivalent_wavevectors": 4, "frequency_cm-1": 83, "speed_km_per_s": 7.0, "lifetime_ps": 12, "percent_of_heat": 2.6}, {"branch": 3, "at": "q = (1/9, 1/5, 0)", "equivalent_wavevectors": 4, "frequency_cm-1": 75, "speed_km_per_s": 6.6, "lifetime_ps": 12, "percent_of_heat": 2.4}, {"branch": 2, "at": "q = (0, 0, 1/7)", "equivalent_wavevectors": 2, "frequency_cm-1": 32, "speed_km_per_s": 4.2, "lifetime_ps": 46, "percent_of_heat": 2.2}, {"branch": 2, "at": "q = (0, 1/5, 0)", "equivalent_wavevectors": 2, "frequency_cm-1": 33, "speed_km_per_s": 4.1, "lifetime_ps": 40, "percent_of_heat": 1.9}, {"branch": 2, "at": "q = (0, 1/5, 1/7)", "equivalent_wavevectors": 4, "frequency_cm-1": 45, "speed_km_per_s": 4.0, "lifetime_ps": 26, "percent_of_heat": 1.8}, {"branch": 3, "at": "q = (1/9, 0, 0)", "equivalent_wavevectors": 2, "frequency_cm-1": 53, "speed_km_per_s": 7.6, "lifetime_ps": 13, "percent_of_heat": 1.6}, {"branch": 3, "at": "q = (0, 0, 1/7)", "equivalent_wavevectors": 2, "frequency_cm-1": 54, "speed_km_per_s": 6.7, "lifetime_ps": 13, "percent_of_heat": 1.5}], "heat_capacity_weighted_anharmonic_linewidth_percent_of_frequency": 3.3, "cubic_forces_at_classical_thermal_displacements_percent_of_harmonic": 14, "four_phonon_percent_of_heat_carrying_phonons_scattering": 7, "tunnelling_percent_of_conductivity": 6}, "structure": {"cell": {"a": 5.447, "b": 8.168, "c": 6.18, "beta": 90.32}, "sites": [["Li", "4e", 0, 0.3293, 0.25], ["Co", "4a", 0, 0, 0], ["P", "4e", 0, 0.6483, 0.25], ["O", "8f", 0, 0.2469, 0.5459], ["O", "8f", 0.228, 0.4681, 0.7507]], "relaxed_in": "r²SCAN+U (U = 2.3 eV on Co)", "starting_structure": "a calculated one from the Materials Cloud three-dimensional crystals database, as copied in the data set Massive Atomic Diversity"}, "ground_state": {"method": "r²SCAN+U", "program": "dft", "energy_above_hull_meV_per_atom": 0, "magnetic_order": "antiferromagnetic"}, "notes_on_the_results": {"notes": ["The conductivity would be 7% higher without four-phonon scattering, and 1% higher in the relaxation-time approximation.", "Our own correction for the longest sound waves, which phono3py's mesh samples poorly, gives 13% of the conductivity.", "The grains' walls are taken to scatter every phonon. The conductivity in grains includes 0.45 W/(m K) of tunnelling, which was calculated again with the walls' scattering added to the modes' widths. The values by axis within one grain include tunnelling.", "Tunnelling isn't calculated again for the mean values without four-phonon scattering and with one isotope of each element, but is held at 0.45 W/(m K).", "By the fitted force constants, the lowest optical mode at Γ is 143 cm⁻¹, moving the atoms mostly along c, with 58% of its kinetic energy on O (56% on O1), 30% on P and 13% on Li; and the lowest mode of the waves that double the cell, at q = (0, 0, 1/2), is 92 cm⁻¹, moving the atoms mostly along a, with 49% of its kinetic energy on Co, 32% on O (22% on O2 and 10% on O1) and 14% on P. A mode can be low because its atoms are heavy, so these shares needn't show which atom is held most loosely.", "A separate calculation of its harmonic spectrum, by frozen waves, found no imaginary mode at its own wavevectors.", "The remaining notes are on the crystal's structure and ground state.", "The crystal's structure is within 0.1 Å of space group Cmcm.", "The crystal's relaxation began in space group Cmcm with 14 atoms in the primitive cell, and didn't keep that symmetry."]}, "run_times": {"this_property": ["Drawing of randomly displaced supercells: 3 s on 4 vCPUs (AMD EPYC).", "r²SCAN+U single point, 5 runs (spin-polarised): from 99 s (84 atoms, 2×2×2 k-mesh) to 5.3 min (84 atoms, 12 k-points) on 16 vCPUs (AMD EPYC), summing to 16 min.", "r²SCAN+U single point, with its SCF unconverged, 9 runs (spin-polarised): from 13 min (140 atoms, 4 k-points) to 29 min (140 atoms, 6 k-points) on 16 vCPUs (AMD EPYC), summing to 2.5 h.", "r²SCAN+U single point, 10 runs (spin-polarised): from 12 min (84 atoms, 2×2×2 k-mesh) to 43 min (112 atoms, 2×2×2 k-mesh) on 32 vCPUs, summing to 5.3 h.", "r²SCAN+U single point, 5 runs (spin-polarised): from 26 min to 33 min (both of those: 112 atoms, 4 k-points) on 16 vCPUs (AMD EPYC), summing to 2.4 h.", "r²SCAN+U single point, 34 runs (spin-polarised): from 56 s (140 atoms, 2 k-points) to 10 min (140 atoms, 2×2×2 k-mesh) on 16 vCPUs (AMD EPYC), summing to 1.9 h.", "PBEsol+U single point, 2 runs (28 atoms, 36 k-points, spin-polarised): 23 to 26 s each on 4 vCPUs (AMD EPYC).", "PBEsol+U search for the lowest filling of the orbitals (28 atoms, 12 k-points, spin-polarised, light settings): 2.4 min on 4 vCPUs (AMD EPYC).", "PBEsol+U relaxation, 2 runs (28 atoms, spin-polarised): 25 s (36 k-points, 8 steps) and 30 s (144 k-points, 2 steps) on 16 vCPUs (AMD EPYC).", "PBEsol+U single point with band energies, 2 runs (28 atoms, 144 k-points, spin-polarised): 16 s (bands at 5 k-points) and 27 s (bands at 98 k-points) on 16 vCPUs (AMD EPYC).", "PBEsol+U DFPT permittivity and Born charges with their ground state (28 atoms, 60 k-points, 96-point k-mesh for the field's response in a reduced basis, spin-polarised): 4.1 min on 16 vCPUs (AMD EPYC).", "phono3py and FourPhonon, phonon Boltzmann transport with three-phonon scattering and randomly sampled four-phonon processes, after a fit of force constants to given forces (14 atoms, 630 three-phonon q-points): 9.1 min on 16 vCPUs (AMD EPYC).", "Together these used 287 vCPU-hours."]}}